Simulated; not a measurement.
{"formula": "PaS2Cl", "space_group": "Cmcm", "property": "band gap", "method": {"name": "HSE06, without phonons or spin–orbit coupling, but for the values that name the coupling", "program": "dft", "known_error": "In our three tests on gaps that end in an empty f level, HSE06 without spin–orbit coupling lay 0 to 1.1 eV above the measured optical gap."}, "notes": ["The change that spin–orbit coupling makes to the gap is from HSE06 made self-consistent with it.", "Coordinates of k are in the reciprocal axes of the conventional cell.", "The remaining notes are on the crystal's structure and ground state.", "Few compounds of Pa have been made, so a missing competing phase is likelier than usual."], "structure": {"cell": {"a": 3.852, "b": 11.745, "c": 8.1}, "sites": [["Pa", "4c", 0, 0.2517, 0.25], ["S", "8f", 0, 0.1484, 0.5636], ["Cl", "4c", 0, 0.5833, 0.25]], "relaxed_in": "r²SCAN+rVV10", "starting_structure": "a calculated one from the Alexandria database"}, "values": {"band_gap_eV": 1.15, "gap_type": "indirect", "valence_top_at": "Γ", "conduction_bottom_at": "zone-boundary point k = (0.5, 0.5, 0.5)", "least_direct_gap_eV": 1.36, "least_direct_gap_at": "Γ", "band_gap_with_spin_orbit_eV": 1.05, "least_direct_gap_with_spin_orbit_eV": 1.23}, "ground_state": {"method": "r²SCAN+rVV10", "program": "dft", "energy_above_hull_meV_per_atom": 8, "band_gap_eV": 0.42, "band_gap_with_spin_orbit_eV": 0.32, "magnetic_order": "none"}, "notes_on_the_results": {"notes": ["The coupling changes the ground state's gap by at most a third, and on average narrows its direct gaps by under a third of the least one, so the bands are taken not to be inverted by it."]}, "run_times": {"this_property": ["HSE06 single point with band energies, 2 runs (8 atoms): 62 s (81 k-points, bands at 9 k-points) and 77 s (96 k-points, bands at 4 k-points) on 16 vCPUs.", "HSE06+SOC single point with band energies (8 atoms, 81 k-points, bands at 2 k-points): 3.9 min on 16 vCPUs (AMD EPYC).", "Together these used 99 vCPU-minutes."]}}